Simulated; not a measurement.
{"formula": "Cs2KScCl6", "space_group": "Fm-3m", "property": "band gap", "method": {"name": "HSE06, without phonons or spin–orbit coupling, but for the values that name the coupling", "program": "dft", "known_error": "In our tests on ten ionic halides to which it gave 4 to 6 eV, HSE06 was 1.1 to 2.6 eV narrower than the measured band gap."}, "values": {"band_gap_eV": 5.7, "gap_type": "direct", "valence_top_at": "Γ", "conduction_bottom_at": "Γ", "least_direct_gap_eV": 5.7, "band_gap_with_spin_orbit_eV": 5.68}, "structure": {"cell": {"a": 10.805}, "sites": [["Cs", "8c", 0.25, 0.25, 0.25], ["K", "4a", 0, 0, 0], ["Sc", "4b", 0.5, 0.5, 0.5], ["Cl", "24e", 0.2708, 0, 0]], "relaxed_in": "r²SCAN+rVV10", "starting_structure": "a calculated one from the Materials Project"}, "ground_state": {"method": "r²SCAN+rVV10", "program": "dft", "energy_above_hull_meV_per_atom": 0, "band_gap_eV": 4.55, "magnetic_order": "none"}, "notes_on_the_results": {"notes": ["The conduction bands are as low at X, to within 0.01 eV.", "The gap with spin–orbit coupling is HSE06's, less the 0.02 eV that the coupling takes from the gap in r²SCAN on this structure."]}, "run_times": {"this_property": ["HSE06 single point with band energies (10 atoms, 16 k-points, bands at 2 k-points): 11 s on 16 vCPUs (AMD EPYC).", "r²SCAN single point, 2 runs (10 atoms): 6 s (3×3×3 k-mesh) and 8 s (5×5×5 k-mesh) on 4 vCPUs (AMD EPYC).", "r²SCAN single point with band energies, 2 runs (10 atoms, 3×3×3 k-mesh): 6 s (bands at 6 k-points) and 9 s (bands at 21 k-points) on 4 vCPUs (AMD EPYC).", "r²SCAN+SOC single point with band energies (10 atoms, 3×3×3 k-mesh, with a search for the band edges over many further k-points): 8 s on 16 vCPUs (AMD EPYC).", "Together these used 7.0 vCPU-minutes.", "Of these, the runs added for a study of the band edges with spin–orbit coupling (methods run: r²SCAN, r²SCAN+SOC) used 4.1 vCPU-minutes.", "A calculation may also rest on runs that weren't added for it."]}}